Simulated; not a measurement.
{"formula": "SrNiF6", "space_group": "R-3", "property": "electric field gradients and quadrupole couplings", "method": {"name": "r²SCAN+U (U = 2.4 eV on Ni)", "program": "our DFT code", "known_error": "In our tests on 74 crystals, none a known magnet or with a U, 83 quadrupole couplings lay typically 10% from the measured ones, but small ones can be far off, and in four salts with nearly degenerate d orbitals Fe's Mössbauer splittings were mostly 1.6 to 3 times too large."}, "notes": ["The gradients are for atoms at rest. Vzz is the tensor's principal value of largest size. A coupling is the size of eQVzz/h, for the isotope's tabulated quadrupole moment Q (Stone, IAEA, INDC(NDS)-0833, 2021).", "The gradient at Ni is less sure than the known error says. In our repeats of gradients over 0.3 × 10²¹ V/m² that passed our other checks, our DFT code's and VASP's sizes differed by over a quarter at 17 of 48 sites of Ni and 12 of 44 of Ir, against 4% of all others.", "The remaining notes are on the crystal's structure and ground state.", "In a compound of low-spin Fe, Co or Ni without moments, the gap in r²SCAN+U can be too wide as well as too narrow."], "caution": "The crystal's structure or ground state is in some doubt; see the notes after the results.", "structure": {"cell": {"a": 5.109, "c": 14.239}, "sites": [["Sr", "3a", 0, 0, 0], ["Ni", "3b", 0, 0, 0.5], ["F", "18f", -0.0615, 0.2464, 0.5724]], "relaxed_in": "r²SCAN+U (U = 2.4 eV on Ni)", "starting_structure": "a guess, made by putting other elements into a structure that a learned potential had relaxed, and scaling its cell"}, "values": {"sites": {"Sr": {"Vzz_1e21_V_per_m2": 1.74, "asymmetry": 0.0, "isotope": "87Sr", "quadrupole_coupling_size_MHz": 12.8, "highest_NQR_line_MHz": 2.14}, "Ni": {"Vzz_1e21_V_per_m2": 0.27, "asymmetry": 0.0, "Vzz_axis": "along c", "isotope": "61Ni", "quadrupole_coupling_size_MHz": 1.04, "highest_NQR_line_MHz": 0.519}, "F": {"Vzz_1e21_V_per_m2": 21.6, "asymmetry": 0.1}}}, "ground_state": {"method": "r²SCAN+U", "program": "our DFT code", "energy_above_hull_meV_per_atom": 35, "magnetic_order": "none"}, "notes_on_the_results": {"notes": ["By Löwdin's projections, Ni's d orbitals hold 7.84 electrons, and dxy + dx²−y² − (dxz + dyz)/2 − dz² is +0.01, with z along the axis of Vzz. These counts move charge from anions to cations, so they compare only between sites with like neighbours, and to about 0.03 electron. A positive imbalance makes Vzz more positive, but uneven p orbitals, which aren't counted, often outweigh it.", "The remaining notes are on the crystal's structure and ground state.", "The crystal's relaxation moved far from the starting structure.", "The crystal lies 35 meV per atom above another structure of this formula, a measured one (COD 1541846) in space group R-3m."]}, "run_times": {"this_property": ["Our DFT code, r²SCAN+U single point with electric field gradients (8 atoms, 432 k-points): 26 s on 4 vCPUs (Intel Xeon).", "Our DFT code, r²SCAN+U single point (8 atoms, 432 k-points): 17 s on 4 vCPUs (Intel Xeon).", "Together these used 2.9 vCPU-minutes."]}}